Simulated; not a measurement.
{"fragment": "Si2H6", "formula": "Si2H6", "face": "ZrSi₂(021)", "about": "Part of a network of reactions for the thermal atomic layer deposition of ZrSi2 on itself. The slab was cut from the crystal at rev-vdW-DF2's lattice (a = 3.698, b = 14.789, c = 3.674 Å), and is 8.9 Å thick, with its lowest 56% of atoms held and Si outermost. In rev-vdW-DF2 it had the lowest surface energy, by only 2.8%, of 36 endings of 9 low-index faces that aren't polar, each in its smallest cell, at chemical potentials midway between those of the film's equilibria with its two neighbouring solids. In rev-vdW-DF2's tests of this slab with Cl, CO and an adatom, a finer k-mesh than the energies' moved an energy of adsorption by up to 0.02 eV (1.3%), a wider cell (where the site was the same) by 0.03 eV (2.3%), and more held layers by 0.10 eV (7.1%), where the percentages are of those energies' mean size. By rev-vdW-DF2's static energies this ending would take up more Si even at the film's Si-poor limit, so a lone fragment here binds to a face that would probably be partly covered.", "method": "Plane-wave PAW DFT. rev-vdW-DF2 made the structures and vibrations, from starts that learned potentials proposed, and r²SCAN+rVV10, optB88-vdW and RPBE are single points on those structures. optB88-vdW is close kin to rev-vdW-DF2, so their agreement shows little, and RPBE has no dispersion, so it binds large fragments too weakly. A star marks what is adsorbed. Each fragment is alone in its cell on a clean face, where a film that grows is crowded and rough. Energies are electronic, with no zero-point energy unless they say so. The slab is Zr18Si36, with its lowest 30 atoms held, in a cell of 0.92 nm² by 27.5 Å, with a dipole correction. Its k-mesh is 2×2 shifted for structures and 3×3 for energies, which are extrapolated from a Gaussian smearing of 0.2 eV. Each energy had a search for lower electronic states. rev-vdW-DF2's also tested for a magnet, and the other methods have spin only where it found one. Free molecules and solids were relaxed in rev-vdW-DF2 too, in cells and meshes of their own, and each method has one cutoff for them and the slab. Atoms count as bonded within 1.22 times the sum of their covalent radii plus 0.1 Å, and hollows of different stacking aren't told apart. Wavenumbers are with the slab held still, so by the reduced mass the stretch of a bond to one of its atoms is too low, by up to about half where that atom is much the lighter.", "search": "The learned potential PET-MAD relaxed 40 starts, which were made by bringing the free molecule down onto the face, so a form that lies behind a barrier isn't among them. It then tried 16 changes to the lowest. Another learned potential relaxed 96 more starts. DFT relaxed 5 of the proposed structures.", "known_errors": ["Against 9 binding energies of H, O and small molecules on Ru, Rh and Ir, derived from measurements, the mean absolute error was 0.33 eV (29% of the mean size) in rev-vdW-DF2, 0.49 (43%) in r²SCAN+rVV10, 0.33 (29%) in optB88-vdW and 0.29 (25%) in RPBE. In rev-vdW-DF2, all of them were too strong. RPBE's error is mostly that of NH₃ and two alkanes, which it binds too weakly or not at all. In rev-vdW-DF2, 7 differences between them of over 0.2 eV (0.61 on average) were 25% off, and 100% had the right sign. So rev-vdW-DF2 missed our pass mark (0.2 eV and 25%, with differences under 50% off and 85% right in sign). Trends between faces are barely tested. No measured case had a halogen, a precursor or a large ligand, or was on Mo or a compound.", "A random 75 early fragments were searched again, about three times as hard and from another seed. In rev-vdW-DF2 that found a state over 0.1 eV lower (3% of a mean formation energy) in 6 of them, by at most 0.8 eV. The larger ones among them had had about 50 to 65 starts on PET-MAD, where later ones have 112."], "adsorption_energy_eV": {"reaction": "Si2H6(g) → Si2H6*", "rev-vdW-DF2": -0.55, "r²SCAN+rVV10": -0.53, "optB88-vdW": -0.52, "RPBE": 0.39, "range": "0.94 eV, 189% of their mean size (0.03 eV without RPBE)", "signs": "differ, but only by RPBE's"}, "formation_energy_eV": {"reaction": "2 SiH4(g) → Si2H6* + H2(g)", "rev-vdW-DF2": -0.44, "r²SCAN+rVV10": -0.41, "optB88-vdW": -0.39, "RPBE": 0.51, "range": "0.95 eV, 217% of their mean size (0.05 eV without RPBE)", "signs": "differ, but only by RPBE's"}, "desorption": {"about": "Whole, by detailed balance with an ideal gas, assuming that every collision sticks with no barrier, on 15 sites a nm². It may react sooner. The adsorbate's atoms vibrate harmonically on a rigid slab, with imaginary modes and those under 50 cm⁻¹ raised to that, which understates the entropy of what is loosely bound.", "°C": [200, 300, 400], "rev-vdW-DF2_zero_point_change_on_adsorbing_eV": 0.01, "free_energy_of_adsorption_at_10_Pa_eV": {"rev-vdW-DF2": [0.65, 0.89, 1.13], "r²SCAN+rVV10": [0.66, 0.9, 1.14], "optB88-vdW": [0.67, 0.91, 1.15]}, "log10_rate_constant_per_s": {"rev-vdW-DF2": [10.9, 11.8, 12.4], "r²SCAN+rVV10": [11.0, 11.9, 12.5], "optB88-vdW": [11.2, 12.0, 12.5], "range": [0.3, 0.2, 0.1]}, "unbound_at_this_structure_or_too_weakly_bound_for_a_rate_in": ["RPBE"]}, "in_rev-vdW-DF2": {"bonded": "Si to 1 Zr (×2); H to 1 Zr (×2)", "bonds_to_the_slab_Å": {"Si1–Zr(s)": [3.34], "H4–Zr(s)": [2.08], "Si5–Zr(s)": [3.35], "H7–Zr(s)": [2.08]}, "own_bonds_Å": {"Si1–H2": 1.49, "Si1–H3": 1.51, "Si1–H4": 1.53, "Si1–Si5": 2.35, "Si5–H6": 1.5, "Si5–H7": 1.53, "Si5–H8": 1.5}, "bader_charge_e": -0.15, "bader_charges_e": {"Si1": 1.88, "H2": -0.64, "H3": -0.63, "H4": -0.68, "Si5": 1.87, "H6": -0.63, "H7": -0.68, "H8": -0.64}, "work_function_eV": {"clean": 4.95, "with_it": 4.59}, "d_band_centre_of_the_bonded_atoms_when_clean_eV": 1.29, "largest_move_of_a_slab_atom_Å": 0.1, "wavenumbers_cm-1": "56 70 94 102 139 253 261 411 430 494 585 597 706 752 877 898 945 961 1958 1967 2076 2095 2125 2143", "poses_and_their_eV_above_it_on_the_structures_mesh": [["Si to 1 Zr (×2); H to 1 Zr (×2)", 0.0], ["Si to 1 Zr; H to 1 Zr", 0.06], ["H to 1 Zr (×2)", 0.07]], "structure_Å": "Si1 0.00 0.00 2.04; H2 -1.39 0.36 2.46; H3 0.54 -1.00 3.03; H4 -0.18 -0.97 0.86; Si5 1.51 1.80 2.06; H6 0.86 2.91 2.85; H7 1.88 2.62 0.82; H8 2.79 1.46 2.74; Zr(s) 0.11 -0.86 -1.20; Zr(s) 2.16 2.19 -1.20"}, "doubts": ["Some of these results are doubtful; see the notes after them."], "notes_on_the_results": {"doubts": ["It has a pose 0.50 eV lower in rev-vdW-DF2 that counts as broken, though its Si–Si distance is only 3.02 Å, so its energy depends on where a bond is taken to end.", "In DFT 1 of its 5 starts didn't stay whole, and the lowest of those became 2 SiH3*, so this minimum may be a high and short-lived one, whose energy is no guide to how strongly the face binds it."]}, "run_times": ["a search for a fragment's poses with the learned potential PET-MAD (62 atoms): 143 s on 16 vCPUs (Intel Xeon).", "relaxations with a learned potential, and not DFT (62 atoms): 9 s on one shared H100.", "rev-vdW-DF2 relaxation of a slab, 6 runs (54 to 62 atoms): 18 to 175 s each on 16 vCPUs (AMD EPYC, Intel Xeon).", "rev-vdW-DF2 single point on a slab, with a search for lower electronic states, 4 runs (54 to 62 atoms): 10 to 330 s each on 16 vCPUs (AMD EPYC, Intel Xeon).", "r²SCAN+rVV10 single point on a slab, with a search for lower electronic states, 2 runs (54 to 62 atoms): 69 to 227 s each on 16 vCPUs (AMD EPYC, Intel Xeon).", "optB88-vdW single point on a slab, with a search for lower electronic states, 2 runs (54 to 62 atoms): 36 to 75 s each on 16 vCPUs (AMD EPYC, Intel Xeon).", "RPBE single point on a slab, with a search for lower electronic states, 2 runs (54 to 62 atoms): 25 to 42 s each on 16 vCPUs (Intel Xeon).", "rev-vdW-DF2 force constants of an adsorbate by finite differences in the DFT code, 2 runs (62 atoms): 153 to 266 s each on 16 vCPUs (AMD EPYC)."]}